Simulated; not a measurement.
{"formula": "Ba3GaS4Cl", "space_group": "Pnma", "property": "electronic permittivity and Born charges", "method": {"name": "HSE06 perturbation theory, with the ions held, on the structure from r²SCAN+rVV10", "program": "dft", "known_error": "In our tests of HSE06 on 19 crystals without moments, the electronic permittivity was typically 2% from the measured one, and at worst 35% too low."}, "notes": ["The indices and the reflectance, at normal incidence, hold well below the gap and above the vibrations, and the polarisability is by Clausius and Mossotti's relation. A single permittivity is a mean over directions, and the single index and the reflectance follow from the mean electronic permittivity. The principal indices are listed lowest first, and the birefringence is their spread.", "Tensors have x along a and y in the plane of a and b, and a Born tensor is that of the atom at its site's listed position, with a row for each direction of the field. An element's sites are numbered in the structure's order.", "The structure's stability wasn't tested in HSE06.", "The remaining notes are on the crystal's structure and ground state.", "The gap in r²SCAN+rVV10 is typically 20 to 30% too narrow, by our tests."], "caution": "Some of these results are doubtful; see the notes after them.", "values": {"electronic_permittivity": 4.39, "refractive_index": 2.09, "principal_refractive_indices": [2.074, 2.087, 2.121], "birefringence": 0.048, "reflectance_below_the_gap": 0.125, "electronic_polarisability_Å3_per_formula_unit": 31.2, "electronic_permittivity_tensor": [[4.35, 0, 0], [0, 4.5, 0], [0, 0, 4.3]], "born_charges_e": [{"site": "Ba1", "mean": 2.81, "tensor": [[2.46, 0, -0.17], [0, 2.91, 0], [0.05, 0, 3.05]]}, {"site": "Ba2", "mean": 2.65, "tensor": [[2.74, 0.08, 0.28], [0.07, 2.77, 0.34], [0.25, 0.35, 2.45]]}, {"site": "Ga", "mean": 2.39, "tensor": [[2.45, 0, 0.07], [0, 2.61, 0], [0.11, 0, 2.11]]}, {"site": "S1", "mean": -2.26, "tensor": [[-2.75, 0, 0.16], [0, -1.98, 0], [0.24, 0, -2.05]]}, {"site": "S2", "mean": -2.22, "tensor": [[-2.11, 0, -0.32], [0, -2.16, 0], [-0.3, 0, -2.4]]}, {"site": "S3", "mean": -2.26, "tensor": [[-2.0, -0.13, -0.06], [-0.16, -2.71, -0.35], [-0.07, -0.39, -2.08]]}, {"site": "Cl", "mean": -1.5, "tensor": [[-1.55, 0, 0.15], [0, -1.49, 0], [0.11, 0, -1.46]]}]}, "structure": {"cell": {"a": 12.261, "b": 9.573, "c": 8.411}, "sites": [["Ba", "4c", 0.0186, 0.25, 0.0865], ["Ba", "8d", 0.1676, 0.0195, 0.5833], ["Ga", "4c", 0.3934, 0.25, 0.8104], ["S", "4c", 0.2119, 0.25, 0.8621], ["S", "4c", 0.4932, 0.25, 0.0366], ["S", "8d", 0.0736, 0.5478, 0.1873], ["Cl", "4c", 0.2685, 0.25, 0.3316]], "relaxed_in": "r²SCAN+rVV10", "starting_structure": "a measured one from the Crystallography Open Database"}, "ground_state": {"method": "r²SCAN+rVV10", "program": "dft", "energy_above_hull_meV_per_atom": 0, "magnetic_order": "none"}, "notes_on_the_results": {"notes": ["Those differ slightly, which adds to the error of any difference between the runs, and can by itself fail a check.", "The field's k-mesh was a little too coarse. So HSE06's response is corrected by two thirds of the change that r²SCAN shows from that mesh to a converged one, since HSE06's electronic permittivity changed by about that share in our tests. Uncorrected, the mean electronic permittivity is 4.31."]}, "run_times": {"this_property": ["HSE06 single point (36 atoms, 4 k-points): 53 s on 16 vCPUs (Intel Xeon).", "HSE06 DFPT permittivity and Born charges with their ground state (36 atoms, 4 k-points): 32 min on 32 vCPUs (Intel Xeon).", "r²SCAN DFPT permittivity and Born charges with their ground state (36 atoms, 4 k-points): 3.9 min on 16 vCPUs (Intel Xeon).", "r²SCAN DFPT permittivity and Born charges with their ground state (36 atoms, 12 k-points, further k-points of its own for the field's response): 44 s on 16 vCPUs (AMD EPYC).", "Together these used 19 vCPU-hours."]}}